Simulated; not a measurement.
{"formula": "Y4PtGa3", "space_group": "Pmm2", "property": "electric field gradients and quadrupole couplings", "method": {"name": "r²SCAN", "program": "dft", "known_error": "These runs use's own PAW data, which differ from the ground state's."}, "notes": ["The gradients are for atoms at rest. Vzz is the tensor's principal value of largest size. A coupling is the size of eQVzz/h, for the isotope's tabulated quadrupole moment Q (Stone, IAEA, INDC(NDS)-0833, 2021). A site's number counts its element's sites in the structure's order.", "Spin–orbit coupling is left out, which can move the gradients at and beside Pt. In our tests it moved some heavy elements' by next to nothing, and Bi's in Bi₂Se₃ by over half.", "We haven't compared a gradient at Pt with measurement, so the known error doesn't cover it."], "caution": "Some of these results are doubtful; see the notes after them.", "values": {"sites": {"Y1": {"Vzz_1e21_V_per_m2": -4.72, "asymmetry": 0.38}, "Y2": {"Vzz_1e21_V_per_m2": -2.3, "asymmetry": 0.75}, "Y3": {"Vzz_1e21_V_per_m2": 2.47, "asymmetry": 0.38}, "Y4": {"Vzz_1e21_V_per_m2": 2.54, "asymmetry": 0.24}, "Pt": {"Vzz_1e21_V_per_m2": 23.2, "asymmetry": 0.49, "Vzz_axis": "along a"}, "Ga1": {"Vzz_1e21_V_per_m2": -2.42, "asymmetry": 0.8, "isotope": "69Ga", "quadrupole_coupling_size_MHz": 9.99, "highest_NQR_line_MHz": 5.5}, "Ga2": {"Vzz_1e21_V_per_m2": 1.46, "asymmetry": 0.95, "isotope": "69Ga", "quadrupole_coupling_size_MHz": 6.05, "highest_NQR_line_MHz": 3.44}, "Ga3": {"Vzz_1e21_V_per_m2": 2.52, "asymmetry": 0.47, "isotope": "69Ga", "quadrupole_coupling_size_MHz": 10.4, "highest_NQR_line_MHz": 5.4}}}, "structure": {"cell": {"a": 4.114, "b": 4.17, "c": 10.924}, "sites": [["Y", "1a", 0, 0, 0], ["Y", "1b", 0, 0.5, 0.2901], ["Y", "1c", 0.5, 0, 0.5139], ["Y", "1d", 0.5, 0.5, 0.787], ["Pt", "1a", 0, 0, 0.7277], ["Ga", "1b", 0, 0.5, 0.5683], ["Ga", "1c", 0.5, 0, 0.2205], ["Ga", "1d", 0.5, 0.5, 0.0767]], "relaxed_in": "r²SCAN", "starting_structure": "a calculated one from the Alexandria database"}, "ground_state": {"method": "r²SCAN", "program": "dft", "energy_above_hull_meV_per_atom": 38, "magnetic_order": "none"}, "notes_on_the_results": {"notes": ["By Löwdin's projections in the DFT code, Pt's d orbitals hold 8.98 electrons, and dxy + dx²−y² − (dxz + dyz)/2 − dz² is −0.05, with z along the axis of Vzz. These counts move charge from anions to cations, so they compare only between sites with like neighbours, and to about 0.03 electron. A positive imbalance makes Vzz more positive, but uneven p orbitals, which aren't counted, often outweigh it.", "The gradient at Pt is what is left of large parts that cancel.", "At Y1, Y2, Y3, Y4, Ga1, Ga2 and Ga3, a coarser mesh of k-points may change the gradient by up to a quarter, or by 0.04 × 10²¹ V/m² where it is small.", "Where the asymmetry is near 1, Vzz's sign and axis say little."]}, "run_times": {"this_property": ["r²SCAN single point with electric field gradients (8 atoms, 2,112 k-points): 4.6 min on 4 vCPUs (Intel Xeon).", "r²SCAN single point with electric field gradients on a coarser k-mesh as a check (8 atoms, 968 k-points): 56 s on 4 vCPUs (Intel Xeon).", "r²SCAN single point (8 atoms, 432 k-points): 74 s on 4 vCPUs (Intel Xeon).", "Together these used 27 vCPU-minutes."]}}